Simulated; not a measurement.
{"formula": "Na2PbUF8", "space_group": "Pmmm", "property": "relaxed structure and formation energy", "method": {"name": "r²SCAN+U (U = 1 eV on uranium)", "program": "dft", "known_error": "On oxides and halides of Ce and uranium in our tests, it missed measured formation enthalpies by 0.04 eV per atom on average."}, "notes": ["A learned potential took the relaxation's first steps, and DFT finished it. No distortion of lower symmetry was looked for, except any that an order of spins or orbitals brings, so the crystal may be unstable against one.", "The values with spin–orbit coupling rest on a further run, with no atom moved and the spins started along c. All the others leave it out. Without spin–orbit coupling, the formation energy of a compound of Pb or Bi is probably too low.", "The hull is built from a list of measured and predicted phases of these elements, in the same method. Most of those were relaxed by a learned potential and then loosely by DFT, which in a few left the potential's cell as it was.", "The energies of the metals with a U, and of O₂, F₂ and Cl₂, each have a shift that is fitted to measured formation enthalpies.", "In our tests on fluorides of Cr and Co, the method favoured the metal's higher valence by about 0.2 eV per metal atom, which bears on the energy above the hull.", "A label such as F1 counts that element's sites, in the structure's order.", "The formation energy is relative to bcc Na, fcc Pb, uranium's fitted energy and F₂'s fitted energy.", "Our list of phases has no other structure of this formula, so none was compared.", "The moments on uranium are the spins alone, without the orbital moment, which opposes the spin and is usually as large or larger. The real moments on uranium, and their order, may be quite different, or they may vanish.", "Uranium has no stable isotope, so this crystal is radioactive.", "Its gap is called direct or indirect in the zone of the magnetic cell, which is twice as large as the crystal's primitive cell and folds its bands.", "The formation energy isn't corrected for spin–orbit coupling.", "In our tests on UO₂, CeO₂ and CeF₃, the gap in r²SCAN+U was about 1 to 3 eV too narrow (against the measured gaps in Chen and Kaltsoyannis, J. Phys. Chem. C 126, 11426, 2022; Lukens et al., Chemical Science, 2023; and Itoh et al., Journal of Luminescence, 2009).", "With spin–orbit coupling a gap in r²SCAN+U is usually too narrow, so it needn't be nearer the real one than the gap without.", "r²SCAN+U can choose the wrong magnetic order, or give one to a crystal that really has none."], "caution": "Some of these results are doubtful; see the notes after them.", "structure": {"cell": {"a": 4.012, "b": 5.616, "c": 7.987}, "sites": [["Na", "2q", 0, 0, 0.232], ["Pb", "1f", 0.5, 0.5, 0], ["U", "1h", 0.5, 0.5, 0.5], ["F", "2m", 0, 0.2448, 0], ["F", "2n", 0, 0.2764, 0.5], ["F", "4v", 0.5, 0.2555, 0.2811]], "relaxed_in": "r²SCAN+U (U = 1 eV on uranium)", "before_relaxation": {"source": "a calculated one from the Alexandria database", "space_group": "Pmmm", "cell": {"a": 4.046, "b": 5.713, "c": 8.097}, "sites": [["Na", "2q", 0, 0, 0.2325], ["Pb", "1f", 0.5, 0.5, 0], ["U", "1h", 0.5, 0.5, 0.5], ["F", "2m", 0, 0.2455, 0], ["F", "2n", 0, 0.2816, 0.5], ["F", "4v", 0.5, 0.2588, 0.2832]]}}, "values": {"formation_energy_eV_per_atom": -3.322, "energy_above_hull_meV_per_atom": 35, "band_gap_eV": 2.05, "gap_is_direct": true, "least_direct_gap_eV": 2.05, "density_g_per_cm3": 5.93, "volume_Å3_per_atom": 15.0, "magnetic_order": "antiferromagnetic", "kind_of_order_is_decided_in_this_method": true, "net_moment_μB_per_formula_unit": 0.0, "band_gap_with_spin_orbit_eV": 1.8, "dimensions_of_bonding": 3, "is_polar": false, "nearest_neighbours_Å": {"U–F": 2.22, "Na–F": 2.31, "Pb–F": 2.47}, "neighbours": {"Na": "8 F (2 at 2.31, 4 at 2.50 and 2 at 2.64 Å) [NaF₈ cube]", "Pb": "8 F (4 at 2.47 and 4 at 2.63 Å) [PbF₈ cube]", "U": "8 F (4 at 2.22 and 4 at 2.37 Å) [UF₈ cube]", "F1": "2 Na at 2.31 Å and 2 Pb at 2.47 Å", "F2": "2 U at 2.37 Å (116° apart) and 2 Na at 2.64 Å", "F3": "1 U at 2.22 Å, 2 Na at 2.50 Å and 1 Pb at 2.63 Å"}, "shortest_distances_of_other_pairs_Å": {"Na–Na": 3.71, "Na–Pb": 3.92, "Pb–U": 3.99}, "lowest_mixture_of_other_formulas": [{"formula": "Na2UF6", "space_group": "P3", "share_of_atoms": 0.75, "formation_energy_eV_per_atom": -3.619, "structure_is_from": "the Materials Project"}, {"formula": "PbF2", "space_group": "Fm-3m", "share_of_atoms": 0.25, "formation_energy_eV_per_atom": -2.571, "structure_is_from": "the Materials Project"}], "energy_above_that_mixture_meV_per_atom": 35}, "notes_on_the_results": {"notes": ["Through its 8 F, Na shares edges with 4 Na, 4 Pb and 4 U. Through its 8 F, Pb shares edges with 8 Na, 2 Pb and 2 U. Through its 8 F, U shares edges with 8 Na, 2 Pb and 2 U.", "Occupations of the f shells' natural orbitals, out of 1 for each spin, with U = 1 eV on uranium: U, majority 1.00, 0.99, 0.12, 0.09, 0.05 × 2, 0.04 and minority 0.10, 0.06, 0.05, 0.04 × 2, 0.03, 0.02. These 5f orbitals are found without spin–orbit coupling, which would mix them, so the real states are combinations of them.", "The electrons with a U may settle in several states, and this is the lowest that a search found in this cell."]}, "run_times": {"relaxation_and_ground_state": ["The learned potential PET-OMat, first guess at the structure, which DFT may not use (12 atoms): 8 s on 4 vCPUs (Intel Xeon).", "r²SCAN+U single point, 17 runs: from 19 s (12 atoms, 48 k-points, spin-polarised, light settings) to 93 s (12 atoms, 210 k-points, spin-polarised) on 4 vCPUs (Intel Xeon), summing to 9.9 min.", "r²SCAN+U single point, 2 runs (spin-polarised): 31 s (24 atoms, 120 k-points) and 31 s (12 atoms, 240 k-points) on 16 vCPUs (Intel Xeon).", "r²SCAN+U search for the lowest filling of the orbitals, 2 runs (spin-polarised, light settings): 13 s (24 atoms, 9 k-points) and 3.5 min (12 atoms, 18 k-points) on 4 vCPUs (Intel Xeon).", "r²SCAN+U relaxation (12 atoms, 48 k-points, spin-polarised, 8 steps): 3.3 min on 4 vCPUs (Intel Xeon).", "r²SCAN+U single point with band energies, 2 runs (24 atoms, 120 k-points, spin-polarised): 30 s (bands at 10 k-points) and 41 s (bands at 46 k-points) on 16 vCPUs (Intel Xeon).", "r²SCAN+U single point with band energies (24 atoms, 16 k-points, bands at 9 k-points, spin-polarised): 65 s on 4 vCPUs (Intel Xeon).", "r²SCAN+U+SOC single point with band energies, 2 runs (24 atoms, 16 k-points): 1.9 min (bands at 9 k-points) and 16 min (with a search for the band edges over many further k-points) on 16 vCPUs (Intel Xeon).", "Together these used 6.5 vCPU-hours."]}}